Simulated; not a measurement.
{"material": "amorphous SiO₂/largely crystalline HfO₂ with an oxide layer of 75% Zr and 25% Nb", "family": "dipole layers between amorphous silica and largely crystalline hafnia", "design": {"dopant": "Nb", "codopant": "Zr", "share": 75}, "added_cations_1e14_per_cm2": {"Nb": 1.81, "Zr": 5.44}, "method": "Learned potentials made this structure. NEP89 quenched the two films, and PET-MAD relaxed them, and then, with every mass set to 25 u, melted the middle of the stack at 5000 K, held it at 3200 K for 4.5 ps, cooled it to 1400 K in 9 ps and then to 100 K, and relaxed it. r²SCAN at 500 eV (PAW, Γ point, dipole correction) then relaxed it for up to 12 steps, towards 0.12 eV/Å. Atoms tagged 0 stayed where the potentials put them, and those tagged 2 moved as one body. The undoped stacks' and crystalline oxides' values were calculated beforehand in the DFT code, with the same PAW files. A threshold shift is the vacuum step of a blank, which is the same stack with a layer of HfO₂, less this stack's.", "check_against_measurements": "This method missed its check: for six elements, differences between mean shifts were 0.32 V off, where 0.25 was allowed and predicting no change gives 0.44. That supports a large change's direction, and not its size. The other quantities are unchecked. No measured shift was compared for Nb. No measured shift was compared for Zr.", "limits": "There is no silicon channel, gate metal or fixed charge, and the layer was put at the interface by hand. The potentials have no explicit long-range electrostatics. PET-MAD's energies favour large dipoles more than r²SCAN's do, so it probably exaggerates differences between layers. The slab's free faces can set its gap. The melt's height is fixed by an assumed volume for each oxide, which the added thickness mostly repeats.", "note": "This is one small glass. Its step scatters from glass to glass by 0.6 to 1.2 V, depending on the layer, so only the mean of many is a prediction. A state's shares are as the DFT code divides it among the atoms, and another division would give other shares.", "zero_of_the_shifts": "The blank only adds HfO₂ to HfO₂, which should shift nothing, yet its vacuum step lies 0.26 ± 0.05 V from that of the stack with no layer, for an unknown cause. So the zero of these shifts is unsure by about that much, and those from the blank were mostly more negative than the measured ones. This layer's mean shift is negative from the blank and positive from the stack with no layer, so the calculation doesn't show which way it moves a threshold.", "threshold_shift_of_all_cells_V": {"mean": -0.087, "standard_error": 0.065, "cells": 128, "mean_from_the_stack_with_no_layer": 0.178}, "r2SCAN": {"vacuum_step_hafnia_less_silica_eV": -1.579, "slab_gap_eV": 3.795, "highest_filled_state_shares": {"Si": 0.0, "O": 0.95, "Hf": 0.05, "Zr": 0.0, "Nb": 0.0}, "lowest_empty_state_shares": {"Si": 0.0, "O": 0.31, "Hf": 0.03, "Zr": 0.05, "Nb": 0.6}, "threshold_shift_V": -0.443, "largest_force_left_eV_per_angstrom": 0.293, "dopants": {"Nb": {"effective_coordination_number": 4.44, "oxygen_bond_angstrom": 1.889, "share_of_its_oxygens_on_Si": 0.1, "share_of_its_oxygens_on_Hf": 0.6}, "Zr": {"effective_coordination_number": 4.96, "oxygen_bond_angstrom": 2.055, "share_of_its_oxygens_on_Si": 0.48, "share_of_its_oxygens_on_Hf": 0.3}}, "Si_O_Si_bridges": 42, "oxygens_on_one_Si": 12, "O_O_bonds": 0}, "structure_from_the_learned_potentials": {"cell_angstrom": [10.5, 10.5, 29.0], "elements": "Si O Si O Si O Si Si O O O Si O Si O O O Si O O O O Si O Si O O O O Si O O O O O O Si Si Si Si Si O O O O O Si O O O O O O O O O Si O O O Si Si O O O Si O Si O O Si Si O O Hf Hf O O Hf O Hf O O O O Hf Hf O Hf O Hf O O Hf O O O O O Hf O Hf O O O O Hf O O O O Hf O O Hf O O Hf Hf O O Hf O Hf Hf O Hf O O O Hf O O O Hf O O O O O O Hf Hf O O O O Zr O O O O Zr O Nb O O O Zr O O O O O Zr O Zr Zr Nb", "tags": "0101000011111101111111011001100100101110100001111000001000010100110100101212211221211221122211122111212111112212111122111222121212212212221212221111111111111111111111111", "positions_angstrom": [[3.743, 9.258, 7.149], [4.982, 2.467, 11.182], [0.996, 9.025, 6.308], [3.681, 0.642, 9.879], [5.669, 6.847, 7.315], [3.729, 0.395, 7.363], [1.188, 6.043, 5.988], [9.689, 3.949, 5.757], [9.57, 8.415, 12.766], [3.691, 6.303, 13.836], [6.002, 2.375, 13.691], [8.744, 0.892, 9.137], [0.096, 7.791, 10.345], [1.404, 3.914, 10.869], [6.398, 7.084, 8.74], [6.924, 5.306, 13.076], [5.599, 0.11, 12.226], [8.029, 4.985, 11.944], [0.376, 4.561, 9.765], [9.267, 9.895, 9.557], [6.779, 3.0, 17.847], [0.529, 2.795, 11.695], [3.985, 4.706, 6.11], [9.311, 1.121, 12.916], [5.015, 9.094, 12.234], [5.349, 4.508, 5.184], [6.988, 3.467, 7.018], [8.884, 1.831, 10.414], [3.755, 8.95, 11.211], [10.188, 5.199, 8.422], [9.614, 4.097, 7.384], [9.243, 6.423, 18.199], [8.946, 6.193, 8.707], [3.477, 3.138, 6.348], [3.536, 1.466, 13.196], [4.702, 2.614, 8.43], [5.054, 1.642, 12.602], [9.426, 7.506, 11.454], [4.001, 2.242, 9.902], [4.295, 1.884, 7.045], [9.476, 2.297, 11.836], [2.595, 9.152, 6.0], [4.532, 5.652, 7.36], [8.241, 4.316, 5.051], [0.747, 9.041, 7.918], [2.655, 3.161, 10.128], [2.214, 5.58, 13.459], [8.052, 7.712, 10.621], [1.98, 5.055, 11.921], [8.18, 1.117, 6.013], [0.695, 7.567, 5.641], [9.844, 1.242, 8.023], [0.072, 10.287, 5.819], [0.232, 5.026, 5.171], [1.475, 9.911, 10.162], [2.716, 5.594, 5.584], [6.854, 4.629, 5.866], [5.634, 1.477, 6.233], [7.288, 1.22, 8.424], [7.676, 10.228, 14.665], [9.772, 1.103, 6.371], [8.955, 0.74, 14.481], [5.046, 8.304, 6.812], [3.22, 8.6, 8.542], [7.323, 5.183, 10.481], [7.631, 6.528, 9.607], [6.85, 6.189, 6.376], [0.228, 9.152, 9.448], [0.929, 5.877, 7.599], [10.278, 2.436, 5.573], [3.055, 9.64, 9.912], [7.044, 1.832, 6.928], [6.742, 6.589, 17.832], [2.955, 2.982, 21.936], [5.525, 1.228, 18.252], [1.706, 6.474, 23.522], [5.809, 4.728, 23.946], [0.449, 4.873, 16.71], [2.895, 10.157, 19.865], [0.559, 4.725, 23.949], [1.706, 2.976, 23.522], [4.168, 1.253, 20.298], [8.204, 2.976, 21.936], [5.686, 4.6, 15.985], [4.236, 10.073, 18.374], [9.618, 8.224, 22.418], [6.956, 2.977, 23.523], [4.1, 4.646, 20.293], [2.863, 2.987, 19.815], [0.562, 8.225, 23.942], [4.368, 8.228, 22.418], [5.483, 9.978, 22.133], [2.1, 4.266, 14.394], [5.265, 4.643, 17.917], [1.606, 4.657, 20.091], [0.561, 1.227, 23.945], [8.203, 6.479, 21.936], [9.424, 1.088, 20.293], [1.429, 2.968, 18.244], [5.252, 8.245, 18.406], [3.002, 4.73, 23.894], [7.921, 6.497, 19.785], [0.232, 6.473, 22.133], [3.264, 4.697, 17.048], [3.806, 8.255, 20.2], [1.328, 9.809, 18.649], [8.13, 9.884, 19.74], [9.34, 8.224, 20.21], [0.234, 2.977, 22.132], [2.953, 9.976, 21.934], [9.406, 10.053, 18.18], [9.619, 4.724, 22.419], [4.329, 6.443, 18.491], [9.477, 2.966, 18.504], [0.183, 1.209, 18.736], [1.466, 8.286, 16.349], [8.253, 1.23, 23.894], [1.705, 9.975, 23.519], [0.15, 8.263, 17.913], [1.628, 1.316, 20.126], [8.622, 2.087, 15.304], [9.619, 1.227, 22.418], [5.811, 1.226, 23.948], [6.955, 6.477, 23.521], [7.883, 3.064, 19.691], [3.003, 8.227, 23.893], [2.892, 6.3, 19.872], [3.003, 1.228, 23.887], [9.489, 7.837, 16.115], [8.25, 4.728, 23.891], [4.368, 4.728, 22.419], [1.232, 6.833, 18.851], [8.254, 8.227, 23.894], [8.203, 9.978, 21.937], [0.145, 4.743, 18.717], [5.482, 2.977, 22.134], [2.954, 6.477, 21.936], [5.812, 8.229, 23.945], [6.774, 4.785, 19.67], [0.23, 9.976, 22.132], [9.267, 4.814, 20.285], [4.371, 1.227, 22.417], [6.957, 9.977, 23.523], [5.482, 6.479, 22.131], [1.914, 9.27, 13.852], [5.899, 7.748, 12.03], [1.713, 1.956, 15.9], [5.73, 6.7, 13.713], [1.252, 6.759, 14.021], [8.543, 3.518, 12.295], [4.745, 8.094, 16.387], [6.597, 9.699, 17.58], [3.093, 8.174, 15.182], [5.774, 1.28, 16.197], [1.89, 3.827, 16.25], [6.761, 8.267, 19.847], [6.941, 1.15, 19.688], [4.791, 8.79, 13.867], [0.089, 8.451, 14.448], [6.964, 7.482, 15.125], [9.354, 5.954, 11.977], [3.622, 10.222, 15.556], [10.358, 10.479, 14.913], [8.254, 4.892, 15.756], [5.944, 9.801, 15.61], [4.286, 2.821, 18.328], [6.815, 2.979, 15.47], [2.29, 0.67, 14.507], [8.05, 6.523, 16.399]]}, "structure_after_r2SCAN": {"cell_angstrom": [10.5, 10.5, 29.0], "elements": "Si O Si O Si O Si Si O O O Si O Si O O O Si O O O O Si O Si O O O O Si O O O O O O Si Si Si Si Si O O O O O Si O O O O O O O O O Si O O O Si Si O O O Si O Si O O Si Si O O Hf Hf O O Hf O Hf O O O O Hf Hf O Hf O Hf O O Hf O O O O O Hf O Hf O O O O Hf O O O O Hf O O Hf O O Hf Hf O O Hf O Hf Hf O Hf O O O Hf O O O Hf O O O O O O Hf Hf O O O O Zr O O O O Zr O Nb O O O Zr O O O O O Zr O Zr Zr Nb", "tags": "0101000011111101111111011001100100101110100001111000001000010100110100101212211221211221122211122111212111112212111122111222121212212212221212221111111111111111111111111", "positions_angstrom": [[3.743, 9.258, 7.149], [4.907, 2.51, 11.138], [0.996, 9.025, 6.308], [3.635, 0.639, 9.849], [5.669, 6.847, 7.315], [3.729, 0.395, 7.363], [1.188, 6.043, 5.988], [9.689, 3.949, 5.757], [9.47, 8.474, 12.639], [3.513, 6.485, 13.617], [5.914, 2.294, 13.594], [8.736, 0.867, 9.125], [0.06, 7.744, 10.299], [1.372, 3.853, 10.81], [6.398, 7.084, 8.74], [6.756, 5.26, 12.927], [5.639, 0.123, 12.028], [7.953, 4.94, 11.886], [0.328, 4.542, 9.763], [9.232, 9.857, 9.51], [6.463, 2.633, 17.671], [0.507, 2.758, 11.671], [3.985, 4.706, 6.11], [9.371, 1.116, 12.93], [4.989, 9.149, 12.142], [5.349, 4.508, 5.184], [6.988, 3.467, 7.018], [8.874, 1.77, 10.424], [3.679, 8.976, 11.206], [10.188, 5.199, 8.422], [9.614, 4.097, 7.384], [9.044, 6.012, 17.902], [8.946, 6.193, 8.707], [3.477, 3.138, 6.348], [3.475, 1.283, 13.021], [4.702, 2.614, 8.43], [4.985, 1.584, 12.487], [9.367, 7.486, 11.395], [3.952, 2.234, 9.859], [4.295, 1.884, 7.045], [9.453, 2.278, 11.828], [2.595, 9.152, 6.0], [4.532, 5.652, 7.36], [8.241, 4.316, 5.051], [0.747, 9.041, 7.918], [2.576, 3.106, 10.011], [2.138, 5.576, 13.342], [7.995, 7.689, 10.578], [2.011, 4.946, 11.845], [8.18, 1.117, 6.013], [0.695, 7.567, 5.641], [9.844, 1.242, 8.023], [0.072, 10.287, 5.819], [0.232, 5.026, 5.171], [1.424, 9.899, 10.163], [2.716, 5.594, 5.584], [6.854, 4.629, 5.866], [5.634, 1.477, 6.233], [7.288, 1.22, 8.424], [7.78, 9.966, 14.512], [9.772, 1.103, 6.371], [8.963, 0.608, 14.438], [5.046, 8.304, 6.812], [3.22, 8.6, 8.542], [7.305, 5.117, 10.396], [7.616, 6.491, 9.577], [6.85, 6.189, 6.376], [0.195, 9.124, 9.434], [0.929, 5.877, 7.599], [10.278, 2.436, 5.573], [3.004, 9.645, 9.893], [7.044, 1.832, 6.928], [6.669, 6.56, 17.574], [2.661, 2.622, 21.6], [5.249, 0.871, 18.04], [1.412, 6.114, 23.187], [5.515, 4.369, 23.611], [0.218, 4.571, 16.383], [2.621, 9.812, 19.551], [0.265, 4.365, 23.613], [1.412, 2.616, 23.187], [3.888, 0.924, 19.96], [7.91, 2.616, 21.601], [5.264, 4.235, 15.934], [3.992, 9.724, 18.095], [9.324, 7.864, 22.083], [6.662, 2.617, 23.187], [3.874, 4.221, 19.948], [2.533, 2.639, 19.455], [0.268, 7.865, 23.607], [4.074, 7.868, 22.082], [5.189, 9.618, 21.797], [2.307, 4.388, 14.431], [4.934, 4.214, 17.866], [1.302, 4.282, 19.846], [0.267, 0.867, 23.61], [7.909, 6.12, 21.6], [9.124, 0.761, 19.965], [1.1, 2.578, 17.904], [5.068, 7.958, 18.228], [2.708, 4.37, 23.559], [7.688, 6.207, 19.482], [-0.062, 6.113, 21.797], [2.746, 4.496, 17.536], [3.504, 7.897, 19.872], [1.064, 9.488, 18.361], [7.812, 9.582, 19.387], [9.098, 7.89, 19.809], [-0.06, 2.617, 21.797], [2.659, 9.616, 21.599], [9.158, 9.738, 17.858], [9.325, 4.365, 22.084], [4.299, 6.138, 18.283], [9.179, 2.644, 18.206], [-0.108, 0.862, 18.422], [1.314, 7.972, 16.163], [7.959, 0.87, 23.558], [1.411, 9.615, 23.184], [-0.094, 7.939, 17.705], [1.34, 0.972, 19.816], [8.452, 1.846, 15.324], [9.325, 0.867, 22.083], [5.517, 0.867, 23.612], [6.661, 6.118, 23.186], [7.633, 2.73, 19.428], [2.709, 7.867, 23.557], [2.658, 5.897, 19.459], [2.709, 0.869, 23.552], [9.332, 7.554, 15.905], [7.956, 4.368, 23.555], [4.074, 4.368, 22.084], [0.968, 6.502, 18.607], [7.96, 7.867, 23.559], [7.909, 9.618, 21.602], [-0.119, 4.383, 18.442], [5.188, 2.617, 21.798], [2.66, 6.117, 21.6], [5.518, 7.87, 23.61], [6.533, 4.5, 19.329], [-0.064, 9.616, 21.797], [8.994, 4.466, 19.98], [4.077, 0.867, 22.081], [6.663, 9.617, 23.188], [5.188, 6.119, 21.796], [1.785, 9.072, 13.634], [5.825, 7.779, 11.903], [1.446, 1.978, 15.417], [5.573, 6.677, 13.499], [0.928, 6.546, 13.748], [8.505, 3.493, 12.271], [4.705, 7.968, 16.173], [6.494, 9.472, 17.567], [2.986, 8.238, 15.114], [5.658, 0.891, 15.964], [1.754, 3.68, 16.112], [6.493, 7.94, 19.723], [6.641, 0.847, 19.502], [4.799, 8.906, 13.79], [-0.01, 8.259, 14.301], [6.874, 7.324, 14.917], [9.244, 5.949, 11.962], [3.164, 10.176, 15.507], [10.354, 10.33, 14.866], [7.892, 4.583, 15.548], [6.104, 9.519, 15.454], [3.914, 2.375, 17.906], [6.616, 2.773, 15.41], [2.039, 0.542, 14.199], [7.891, 6.255, 16.17]]}, "run_times": ["melt and quench of 2 cells with the learned potential PET-MAD, 64 runs (169 atoms): 2,537 to 5,374 s each on 4 vCPUs (AMD EPYC, Intel Xeon).", "r²SCAN relaxation, 128 runs (169 atoms): 93 to 1,081 s each on 16 vCPUs (AMD EPYC, Intel Xeon).", "HSE06 single point, 4 runs (169 atoms): 486 to 819 s each on 16 vCPUs (AMD EPYC, Intel Xeon)."]}